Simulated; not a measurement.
{"formula": "K2Mo2O7", "space_group": "P-1", "property": "refractive index and optical absorption", "method": {"name": "r²SCAN by independent particles, moved to HSE06's gap, without excitons, local fields, phonons or spin–orbit coupling", "program": "dft", "known_error": "In our tests on 54 crystals with direct gaps over 1.2 eV, it missed the refractive index measured below the gap by 3% on average, while Abbe numbers were about a quarter too high, and absorption near the edge was often only half the measured."}, "notes": ["The onsets share the error of HSE06's gap. In our tests on 35 oxides of early transition metals to which it gave over 4 eV, HSE06's gap was always wider than the measured one, mostly an edge of absorption, by 1.0 eV on average.", "Coordinates of k are in the reciprocal axes of the conventional cell.", "The remaining notes are on the crystal's structure and ground state.", "In a wide-gap oxide of Ti, V, Nb, Ta, Mo or W, the gap in r²SCAN is typically 0 to 15% below the measured edge of absorption, by our tests."], "values": {"refractive_index_at_long_wavelengths": 1.92, "electronic_permittivity": 3.69, "refractive_index_at_589_nm": 1.97, "refractive_index_at_589_nm_by_polarisation": {"at 37° from a": 1.89, "at 17° from b": 2.0, "at 55° from c": 2.02}, "birefringence_at_long_wavelengths": 0.114, "birefringence_at_589_nm": 0.13, "abbe_number": 27, "onset_of_direct_absorption_at_1_per_μm_eV": 4.88, "onset_above_band_gap_eV": 0.01, "onset_of_direct_absorption_at_10_per_μm_eV": 5.21, "direct_absorption_at_589_nm_per_μm": 0, "efficiency_of_an_ideal_solar_cell_0.5_μm_thick_by_direct_absorption_percent": 0.0}, "structure": {"cell": {"a": 6.979, "b": 7.244, "c": 7.56, "alpha": 82.08, "beta": 68.34, "gamma": 85.66}, "sites": [["K", "2i", 0.1943, 0.3374, 0.3445], ["K", "2i", 0.2612, 0.8805, 0.0641], ["Mo", "2i", 0.2531, 0.4121, 0.8074], ["Mo", "2i", 0.3269, 0.8497, 0.5535], ["O", "2i", 0.0109, 0.5901, 0.1492], ["O", "2i", 0.1183, 0.9608, 0.7107], ["O", "2i", 0.2136, 0.708, 0.4531], ["O", "2i", 0.3232, 0.2703, 0.9814], ["O", "2i", 0.3511, 0.6494, 0.7665], ["O", "2i", 0.3789, 0.3142, 0.593], ["O", "2i", 0.4431, 0.0312, 0.3579]], "relaxed_in": "r²SCAN", "starting_structure": "a measured one from the Crystallography Open Database"}, "ground_state": {"method": "r²SCAN", "program": "dft", "energy_above_hull_meV_per_atom": 0, "magnetic_order": "none"}, "notes_on_the_results": {"notes": ["Every transition is moved up by 1.06 eV, which makes the least direct gap 4.88 eV, as in HSE06. That is also its band gap, to within 0.02 eV.", "The transition across r²SCAN's least direct gap, at a point near k = (0.43, −0.36, 0.48), is weak: its Kane energy 2|p|²/m is 0.26 eV, as a mean over polarisations. The first transition at that point whose mean Kane energy is 1 eV or more lies 1.25 eV higher.", "Some polarisation reaches 1 per μm at 4.88 eV, and at 5.03 eV all of them do, a spread of 0.15 eV. The first polarisation lies at 53° from c and the last at 42° from c, 86° apart.", "Up to 12 eV, the mean ε₂, smoothed, has peaks of 6.4 at 6.2 eV and 4.6 at 9.1 eV."]}, "run_times": {"this_property": ["HSE06 single point with band energies (22 atoms, 18 k-points, bands at 8 k-points): 33 s on 16 vCPUs (AMD EPYC).", "r²SCAN single point with independent-particle optics, 2 runs (22 atoms, 48 k-points): 15 s (1 k-point for the optics, 61 empty bands) and 3.8 min (93 empty bands) on 16 vCPUs (AMD EPYC).", "Together these used 73 vCPU-minutes."]}}